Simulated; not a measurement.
{"material": "amorphous SiO₂/largely crystalline HfO₂ with an oxide layer of 75% Dy and 25% Tl", "family": "dipole layers between amorphous silica and largely crystalline hafnia", "design": {"dopant": "Tl", "codopant": "Dy", "share": 75}, "added_cations_1e14_per_cm2": {"Dy": 5.44, "Tl": 1.81}, "method": "Learned potentials made this structure. NEP89 quenched the two films, and PET-MAD relaxed them, and then, with every mass set to 25 u, melted the middle of the stack at 5000 K, held it at 3200 K for 4.5 ps, cooled it to 1400 K in 9 ps and then to 100 K, and relaxed it. r²SCAN in our DFT code at 500 eV (PAW, Γ point, dipole correction) then relaxed it for up to 12 steps, towards 0.12 eV/Å. Atoms tagged 0 stayed where the potentials put them, and those tagged 2 moved as one body. The undoped stacks' and crystalline oxides' values were calculated beforehand in our DFT code, with the same PAW files. A threshold shift is the vacuum step of a blank, which is the same stack with a layer of HfO₂, less this stack's. The learned potential is poor for open 4f shells, so it melted Y in place of Dy, and only the DFT relaxation tells the two apart. There Dy is trivalent, with its 4f electrons held in the core, so their levels are left out of the gap.", "check_against_measurements": "This method missed its check: for six elements, differences between mean shifts were 0.32 V off, where 0.25 was allowed and predicting no change gives 0.44. That supports a large change's direction, and not its size. The other quantities are unchecked. Measured with Dy alone, in other stacks: about −0.25 V from a 1 nm cap, of which an unknown share reached the interface (Van Elshocht et al., Journal of Vacuum Science and Technology B 27, 209, 2009). No measured shift was compared for Tl.", "limits": "There is no silicon channel, gate metal or fixed charge, and the layer was put at the interface by hand. The potentials have no explicit long-range electrostatics. PET-MAD's energies favour large dipoles more than r²SCAN's do, so it probably exaggerates differences between layers. The slab's free faces can set its gap. The melt's height is fixed by an assumed volume for each oxide, which the added thickness mostly repeats.", "note": "This is one small glass. Its step scatters from glass to glass by 0.6 to 1.2 V, depending on the layer, so only the mean of many is a prediction. A state's shares are as our DFT code divides it among the atoms, and another division would give other shares.", "caution": "Some of these results are doubtful; see the notes after them.", "zero_of_the_shifts": "The blank only adds HfO₂ to HfO₂, which should shift nothing, yet its vacuum step lies 0.26 ± 0.05 V from that of the stack with no layer, for an unknown cause. So the zero of these shifts is unsure by about that much, and those from the blank were mostly more negative than the measured ones.", "threshold_shift_of_all_cells_V": {"mean": -0.504, "standard_error": 0.078, "cells": 124, "mean_from_the_stack_with_no_layer": -0.222}, "r2SCAN": {"vacuum_step_hafnia_less_silica_eV": -0.012, "slab_gap_eV": 3.688, "highest_filled_state_shares": {"Si": 0.0, "O": 0.96, "Hf": 0.04, "Dy": 0.0, "Tl": 0.0}, "lowest_empty_state_shares": {"Si": 0.02, "O": 0.35, "Hf": 0.02, "Dy": 0.02, "Tl": 0.59}, "threshold_shift_V": -1.767, "largest_force_left_eV_per_angstrom": 0.377, "dopants": {"Dy": {"effective_coordination_number": 5.71, "oxygen_bond_angstrom": 2.286, "share_of_its_oxygens_on_Si": 0.31, "share_of_its_oxygens_on_Hf": 0.84}, "Tl": {"effective_coordination_number": 4.01, "oxygen_bond_angstrom": 2.774, "share_of_its_oxygens_on_Si": 0.3, "share_of_its_oxygens_on_Hf": 0.7}}, "Si_O_Si_bridges": 44, "oxygens_on_one_Si": 8, "O_O_bonds": 0}, "structure_from_the_learned_potentials": {"cell_angstrom": [10.5, 10.5, 29.0], "elements": "Si O O Si O O O O O O O O O O Si O O O O Si O Si O Si O O O Si O O Si O Si Si O O O O O Si O O Si Si Si Si Si O O O O O O Si Si O O O Si Si Si Si O O O O O O Si Si O O O O O Hf O O Hf Hf O O O Hf Hf O Hf O Hf O O Hf O O O O O O O O O O Hf Hf O Hf O Hf Hf Hf O O Hf O O O O O O O O Hf O O O O O O Hf O O Hf O Hf Hf O Hf O Hf Hf Hf O O O O Dy O Tl O O Dy O O O Tl O O Dy Dy Dy Dy O", "tags": "011000001100101101111111010100100110011011101011111001101100001100000110122221121212221222111222221221211121111121112211121121211222111122212122111111111111111111", "positions_angstrom": [[5.218, 5.362, 7.881], [1.418, 6.302, 11.546], [8.221, 3.715, 9.297], [4.324, 3.213, 5.992], [1.137, 1.319, 5.808], [6.629, 0.207, 6.01], [0.399, 10.289, 7.962], [4.559, 6.758, 7.322], [2.567, 4.805, 9.639], [2.264, 6.806, 14.722], [2.836, 3.386, 5.35], [2.194, 7.564, 6.538], [0.697, 8.154, 9.929], [7.838, 1.337, 8.128], [1.746, 3.46, 9.154], [9.636, 5.995, 9.956], [4.456, 1.588, 6.121], [9.058, 9.398, 9.625], [6.657, 6.844, 11.183], [9.889, 0.06, 13.767], [5.4, 5.362, 9.453], [4.45, 9.766, 9.353], [3.774, 10.452, 10.668], [5.921, 2.812, 11.806], [0.028, 6.51, 5.39], [9.863, 10.197, 12.177], [10.154, 7.907, 7.543], [0.047, 6.988, 10.902], [5.563, 3.87, 5.116], [4.366, 4.037, 7.415], [2.738, 2.471, 11.57], [4.326, 9.26, 6.169], [7.028, 4.199, 5.818], [9.482, 4.714, 8.982], [9.736, 7.345, 12.211], [3.38, 8.829, 8.534], [7.637, 2.713, 6.026], [5.576, 8.791, 9.986], [2.301, 1.193, 12.443], [1.472, 2.885, 6.086], [4.055, 5.853, 11.632], [7.42, 9.577, 11.646], [6.291, 8.411, 11.381], [0.607, 7.782, 6.22], [2.574, 5.247, 11.22], [0.201, 0.11, 6.341], [8.786, 10.227, 10.991], [6.305, 4.399, 11.755], [0.088, 9.334, 14.608], [4.304, 2.756, 11.782], [4.574, 0.441, 13.234], [1.792, 2.91, 7.678], [9.182, 0.542, 6.029], [5.605, 5.636, 11.015], [7.799, 2.15, 9.531], [9.522, 5.233, 7.439], [6.403, 2.174, 10.379], [2.31, 2.244, 10.041], [10.381, 8.952, 8.775], [7.81, 1.194, 6.526], [5.103, 0.162, 6.562], [3.623, 8.076, 7.108], [0.195, 3.745, 9.434], [8.735, 1.306, 10.567], [5.194, 0.178, 8.17], [0.514, 9.245, 5.505], [6.644, 5.122, 7.113], [0.252, 3.848, 5.613], [9.777, 5.136, 5.852], [3.37, 10.4, 12.294], [2.08, 3.897, 12.047], [8.309, 4.967, 5.13], [0.389, 4.524, 20.125], [5.486, 8.548, 22.059], [5.487, 5.829, 21.875], [1.989, 7.083, 23.457], [1.988, 5.83, 21.875], [4.84, 6.268, 15.181], [5.417, 5.896, 19.714], [5.484, 1.828, 23.448], [7.328, 9.775, 20.275], [3.734, 0.535, 23.813], [3.533, 2.008, 18.499], [7.235, 9.666, 22.345], [0.236, 4.421, 22.362], [1.983, 3.303, 22.066], [4.092, 0.36, 17.163], [7.232, 2.975, 23.882], [8.983, 1.828, 23.451], [8.985, 3.306, 22.07], [9.125, 10.139, 17.773], [2.198, 5.585, 19.629], [4.278, 8.957, 17.909], [7.235, 8.23, 23.879], [1.979, 0.579, 21.862], [8.99, 5.834, 21.881], [8.982, 0.581, 21.862], [1.988, 8.55, 22.058], [9.876, 7.248, 16.156], [0.233, 2.974, 23.884], [5.484, 0.577, 21.861], [5.617, 0.807, 15.834], [3.735, 4.418, 22.355], [1.526, 1.797, 18.477], [1.177, 7.15, 18.861], [4.003, 4.807, 16.237], [3.737, 8.231, 23.878], [1.943, 8.898, 19.418], [3.809, 7.707, 14.003], [8.982, 3.656, 19.646], [5.358, 3.372, 16.082], [3.926, 4.366, 20.192], [5.486, 7.082, 23.458], [5.484, 8.388, 12.773], [8.98, 4.435, 17.916], [2.407, 5.005, 17.643], [7.232, 0.533, 23.818], [3.739, 5.786, 23.83], [3.297, 3.737, 14.615], [3.055, 1.332, 15.659], [3.663, 6.997, 19.873], [3.736, 9.666, 22.341], [7.001, 4.422, 20.181], [5.596, 0.523, 18.618], [7.237, 5.787, 23.835], [7.75, 2.0, 19.455], [8.987, 8.552, 22.067], [0.252, 9.678, 20.179], [8.969, 0.313, 19.636], [5.486, 3.302, 22.063], [0.244, 5.787, 23.838], [1.982, 1.828, 23.45], [4.478, 8.942, 15.326], [5.446, 9.288, 19.608], [4.63, 2.166, 14.628], [10.378, 1.573, 13.946], [0.237, 9.668, 22.343], [0.231, 0.533, 23.818], [8.989, 7.085, 23.463], [9.101, 9.077, 16.126], [7.235, 4.42, 22.36], [1.937, 10.384, 18.006], [3.733, 2.976, 23.879], [0.24, 8.231, 23.877], [3.611, 9.714, 20.309], [0.287, 6.977, 14.114], [8.438, 10.461, 14.542], [7.785, 2.558, 16.33], [7.249, 8.517, 15.828], [5.188, 5.502, 17.782], [5.606, 7.558, 16.81], [0.17, 4.751, 14.895], [6.405, 2.29, 13.247], [10.306, 1.942, 19.545], [9.104, 3.634, 12.887], [6.31, 7.559, 19.039], [0.84, 2.806, 17.01], [5.475, 2.379, 19.775], [6.308, 9.925, 14.265], [1.342, 2.781, 14.932], [0.196, 5.349, 17.006], [2.769, 9.002, 12.763]]}, "structure_after_r2SCAN": {"cell_angstrom": [10.5, 10.5, 29.0], "elements": "Si O O Si O O O O O O O O O O Si O O O O Si O Si O Si O O O Si O O Si O Si Si O O O O O Si O O Si Si Si Si Si O O O O O O Si Si O O O Si Si Si Si O O O O O O Si Si O O O O O Hf O O Hf Hf O O O Hf Hf O Hf O Hf O O Hf O O O O O O O O O O Hf Hf O Hf O Hf Hf Hf O O Hf O O O O O O O O Hf O O O O O O Hf O O Hf O Hf Hf O Hf O Hf Hf Hf O O O O Dy O Tl O O Dy O O O Tl O O Dy Dy Dy Dy O", "tags": "011000001100101101111111010100100110011011101011111001101100001100000110122221121212221222111222221221211121111121112211121121211222111122212122111111111111111111", "positions_angstrom": [[5.218, 5.362, 7.881], [1.527, 6.307, 11.446], [8.227, 3.763, 9.263], [4.324, 3.213, 5.992], [1.137, 1.319, 5.808], [6.629, 0.207, 6.01], [0.399, 10.289, 7.962], [4.559, 6.758, 7.322], [2.642, 4.746, 9.604], [2.687, 6.936, 14.949], [2.836, 3.386, 5.35], [2.194, 7.564, 6.538], [0.738, 8.169, 9.898], [7.838, 1.337, 8.128], [1.741, 3.445, 9.15], [9.648, 6.035, 9.975], [4.456, 1.588, 6.121], [9.071, 9.416, 9.601], [6.721, 6.845, 11.201], [10.135, 0.57, 13.518], [5.456, 5.388, 9.437], [4.498, 9.728, 9.342], [3.854, 10.34, 10.705], [5.944, 2.766, 11.681], [0.028, 6.51, 5.39], [10.035, 10.357, 12.032], [10.154, 7.907, 7.543], [0.129, 6.998, 10.885], [5.563, 3.87, 5.116], [4.366, 4.037, 7.415], [2.765, 2.398, 11.494], [4.326, 9.26, 6.169], [7.028, 4.199, 5.818], [9.496, 4.751, 8.995], [9.929, 7.444, 12.23], [3.38, 8.829, 8.534], [7.637, 2.713, 6.026], [5.711, 8.781, 9.868], [2.318, 1.127, 12.363], [1.472, 2.885, 6.086], [4.124, 5.844, 11.587], [7.545, 9.605, 11.607], [6.414, 8.443, 11.278], [0.607, 7.782, 6.22], [2.662, 5.223, 11.169], [0.201, 0.11, 6.341], [8.88, 10.316, 10.937], [6.326, 4.352, 11.698], [0.472, 9.954, 14.394], [4.329, 2.695, 11.616], [4.529, 0.464, 13.302], [1.792, 2.91, 7.678], [9.182, 0.542, 6.029], [5.67, 5.631, 11.0], [7.826, 2.197, 9.489], [9.522, 5.233, 7.439], [6.388, 2.18, 10.232], [2.242, 2.18, 10.0], [10.381, 8.952, 8.775], [7.81, 1.194, 6.526], [5.103, 0.162, 6.562], [3.623, 8.076, 7.108], [0.213, 3.796, 9.44], [8.756, 1.375, 10.522], [5.194, 0.178, 8.17], [0.514, 9.245, 5.505], [6.644, 5.122, 7.113], [0.252, 3.848, 5.613], [9.777, 5.136, 5.852], [3.409, 10.358, 12.328], [2.169, 3.866, 11.996], [8.309, 4.967, 5.13], [1.041, 4.937, 19.891], [6.193, 9.003, 21.781], [6.194, 6.284, 21.597], [2.696, 7.539, 23.178], [2.695, 6.285, 21.597], [5.397, 6.434, 14.906], [6.11, 6.169, 19.439], [6.191, 2.283, 23.17], [8.039, 10.159, 19.992], [4.441, 0.99, 23.535], [4.117, 2.33, 18.352], [7.942, 10.121, 22.067], [0.943, 4.876, 22.084], [2.69, 3.758, 21.788], [4.661, 0.594, 17.173], [7.939, 3.431, 23.604], [9.69, 2.284, 23.172], [9.692, 3.762, 21.791], [9.61, 10.562, 17.473], [2.867, 5.947, 19.406], [4.998, 9.201, 17.737], [7.942, 8.685, 23.6], [2.686, 1.035, 21.583], [9.697, 6.29, 21.603], [9.689, 1.036, 21.584], [2.695, 9.006, 21.78], [10.449, 7.77, 15.861], [0.94, 3.43, 23.606], [6.191, 1.033, 21.582], [5.935, 0.984, 15.638], [4.442, 4.873, 22.077], [2.197, 2.248, 17.708], [1.906, 7.519, 18.583], [4.464, 5.059, 16.043], [4.444, 8.687, 23.599], [2.607, 9.27, 19.253], [4.203, 7.79, 14.035], [9.702, 4.072, 19.317], [5.72, 3.546, 15.856], [4.624, 4.715, 19.937], [6.193, 7.537, 23.179], [5.545, 8.568, 12.606], [9.64, 4.962, 17.652], [2.98, 5.196, 17.493], [7.939, 0.989, 23.539], [4.446, 6.242, 23.552], [3.642, 3.993, 14.406], [3.311, 1.732, 15.859], [4.39, 7.326, 19.634], [4.444, 10.122, 22.063], [7.727, 4.839, 19.911], [6.238, 0.828, 18.442], [7.944, 6.242, 23.557], [8.416, 2.404, 19.201], [9.694, 9.008, 21.789], [0.901, 10.072, 19.917], [9.685, 0.742, 19.346], [6.193, 3.758, 21.785], [0.951, 6.243, 23.56], [2.689, 2.283, 23.171], [4.92, 9.062, 15.22], [6.186, 9.526, 19.406], [4.794, 2.326, 14.572], [10.518, 2.116, 13.51], [0.944, 10.124, 22.065], [0.938, 0.989, 23.54], [9.696, 7.54, 23.185], [9.511, 9.505, 15.84], [7.942, 4.876, 22.082], [2.592, 10.674, 17.817], [4.44, 3.431, 23.6], [0.948, 8.686, 23.599], [4.338, 10.093, 20.03], [0.899, 7.652, 13.888], [8.712, 10.89, 14.318], [8.171, 2.637, 16.333], [7.71, 8.804, 15.472], [5.75, 5.76, 17.5], [6.215, 7.774, 16.59], [0.508, 5.362, 14.496], [6.43, 2.148, 13.065], [11.031, 2.325, 18.94], [8.787, 4.884, 13.543], [7.03, 7.819, 18.735], [1.233, 3.466, 16.482], [6.096, 2.66, 19.632], [6.584, 10.19, 14.01], [1.478, 3.438, 14.405], [0.87, 5.851, 16.698], [2.81, 8.933, 12.829]]}, "notes_on_the_results": {"known_limit": "Where our DFT code holds a lanthanide's 4f shell in the core, it uses pslibrary's PAW files with an added f projector. That projector was set by agreement with VASP, so a repeat in VASP isn't wholly independent. "}, "run_times": ["melt and quench of 2 cells with the learned potential PET-MAD, 64 runs (162 atoms): 2,609 to 7,715 s each on 4 vCPUs (AMD EPYC, Intel Xeon).", "r²SCAN relaxation in our DFT code, 124 runs (162 atoms): 99 to 851 s each on 16 vCPUs (AMD EPYC, Intel Xeon).", "HSE06 single point in our DFT code, 4 runs (162 atoms): 441 to 795 s each on 16 vCPUs (AMD EPYC, Intel Xeon)."]}